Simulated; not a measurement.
{"formula": "Ta2S", "space_group": "Pbcm", "property": "surface energy and work function", "of": {"face": "(1 0 0)", "termination": "2 S, with Ta at 0.46 Å beneath it as cut"}, "method": {"name": "r²SCAN on a slab", "program": "dft", "known_error": "In our r²SCAN tests, work functions were 0.2 eV too low on average and up to 0.7 (37 faces of 16 crystals), and five elements' mean surface energies within 21% of measurement; compounds' are untested."}, "notes": ["The surface stress is rough: in our test on one face of a metal, it went from 0.8 to 1.9 N/m with the mesh and the thickness.", "The cut breaks 14.0 Ta–Ta (3.09 to 3.58 Å) and 9.3 Ta–S (2.52 Å) bonds per nm², for the two new faces together.", "The slab is bare and stoichiometric. A learned potential (PET-OMat) chose its cut and starting positions, from which r²SCAN relaxed it. A reconstruction may have been missed, and no other thickness was tried.", "The values leave out spin–orbit coupling."], "structure": {"cell": {"a": 7.387, "b": 5.616, "c": 15.252}, "sites": [["Ta", "4d", 0.0088, 0.1329, 0.25], ["Ta", "4d", 0.3498, 0.8718, 0.25], ["Ta", "8e", 0.0956, 0.6045, 0.5908], ["Ta", "8e", 0.2822, 0.1043, 0.6544], ["S", "4c", 0.1778, 0.25, 0], ["S", "8e", 0.4126, 0.7334, 0.5982]], "relaxed_in": "r²SCAN", "starting_structure": "a measured one from the Crystallography Open Database", "slab": {"atoms": 72, "thickness_A": 14.8, "surface_cell": {"a": 5.62, "b": 15.25, "gamma": 90.0}}}, "values": {"surface_energy_J_per_m2": 1.02, "work_function_eV": 4.27, "tensile_surface_stress_averaged_over_directions_N_per_m": 1.3, "outer_atoms_move_out_from_slab_middle_A": {"S": 0.11}}, "ground_state": {"method": "r²SCAN", "program": "dft", "energy_above_hull_meV_per_atom": 27, "magnetic_order": "none"}, "notes_on_the_results": {"notes": ["The remaining notes are on the crystal's structure and ground state.", "An estimate puts this formula's other structure higher. It rests on a stored DFT result in the DFT code's r²SCAN+rVV10, shifted by a fit to the scale of the DFT code's r²SCAN. Only the shift depends on a structure that a learned potential relaxed."]}, "run_times": {"this_property": ["The learned potential PET-OMat, first guess at the structure, which DFT may not use (36 atoms): 16 s on 4 vCPUs (AMD EPYC).", "The learned potential PET-OMat, screening and relaxations of candidate slabs, 4 runs: from 1.8 min (at most 112 atoms, 1 face) to 4.8 min (at most 112 atoms, 12 faces) on 16 vCPUs, summing to 13 min.", "r²SCAN relaxation in a fixed cell, 4 runs (cell with vacuum): from 43 s (36 atoms, 35 k-points, 6 steps) to 2.5 min (72 atoms, 21 k-points, 7 steps) on 16 vCPUs (AMD EPYC), summing to 5.3 min.", "r²SCAN single point, 2 runs (36 atoms): 2.9 min (400 k-points) and 3.3 min (80 k-points, cell with vacuum) on 4 vCPUs.", "r²SCAN single point, 5 runs: from 58 s (36 atoms, 360 k-points) to 1.9 min (72 atoms, 40 k-points, cell with vacuum) on 16 vCPUs, summing to 7.2 min.", "Together these used 7.2 vCPU-hours.", "These runs were for 4 cuts of its faces together."]}}